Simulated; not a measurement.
{"formula": "AgGa(SO4)2", "space_group": "C2/m", "property": "spin–orbit splittings at the band edges", "method": {"name": "r²SCAN with spin–orbit coupling", "program": "dft", "known_error": "In our tests on 11 semiconductors with no atom heavier than tellurium, r²SCAN's split-off energies were typically 5% under the measured ones (in Carrier and Wei, arXiv:cond-mat/0403409), while its gaps are usually too narrow, and its spin splittings have had only one test against measurement (Sakano et al., arXiv:1205.3005)."}, "notes": ["The bands, and so the gap, were made self-consistent with spin–orbit coupling, with no atom moved.", "The crystal has an inversion, which with time reversal keeps every level twofold, so no band's spins are split.", "Coordinates of k are in the reciprocal axes of the conventional cell.", "The remaining notes are on the crystal's structure and ground state.", "r²SCAN puts Cu's and Ag's filled d levels too high, so such a compound's gap is typically 0.8 to 1.5 eV too narrow, and can close."], "structure": {"cell": {"a": 7.945, "b": 5.131, "c": 7.265, "beta": 91.77}, "sites": [["Ag", "2a", 0, 0, 0], ["Ga", "2c", 0, 0, 0.5], ["S", "4i", 0.3608, 0, 0.7129], ["O", "4i", 0.2386, 0, 0.5553], ["O", "4i", 0.2874, 0, 0.8919], ["O", "8j", 0.0291, 0.2645, 0.3056]], "relaxed_in": "r²SCAN", "starting_structure": "a calculated one from the Materials Project"}, "values": {"r²SCAN_gap_without_the_coupling_eV": 3.51, "r²SCAN_gap_with_the_coupling_eV": 3.45, "valence_top_at": "near k = (0.02, 0.67, −0.5)", "conduction_bottom_at": "Γ", "valence_spin_splitting_meV": 0, "valence_spin_splitting_coefficient_α_eV_Å": 0, "conduction_spin_splitting_meV": 0, "conduction_spin_splitting_coefficient_α_eV_Å": 0}, "ground_state": {"method": "r²SCAN", "program": "dft", "energy_above_hull_meV_per_atom": 0, "magnetic_order": "none"}, "notes_on_the_results": {"notes": ["Without the coupling, neither edge is a threefold level that lies clear of the other bands, so no split-off energy is given."]}, "run_times": {"this_property": ["r²SCAN+SOC single point with band energies (12 atoms, 60 k-points, with a search for the band edges over many further k-points): 11 s on 16 vCPUs (AMD EPYC)."]}}